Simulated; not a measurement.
{"formula": "K6Co3Cl14", "space_group": "P1", "property": "effective masses", "method": {"name": "r²SCAN+U+rVV10 without spin–orbit coupling or phonons, as the bare bands' conductivity masses, averaged over each edge's carriers at 300 K", "program": "The DFT code and BoltzTraP2 26.3.1"}, "notes": ["A carrier's mass is the harmonic mean over directions.", "The distance to the next band is the least at one k-point, among the states within 0.1 eV of the edge.", "A density-of-states mass is that of one band with both spins which would hold as many carriers.", "The moments are held in their order, which a real crystal may have lost at 300 K. Another order, even of nearly the same energy, can halve or double a heavy mass.", "Values are capped at 50 mₑ. A heavier mass is only rough, and the interpolation's noise can make it far too light.", "These masses can depend strongly on the U, and with the same U two codes differed by a quarter in one of our tests. Real carriers in such a crystal may hop as small polarons, which are left out.", "Coordinates of k are in the reciprocal axes of the conventional cell.", "The remaining notes are on the crystal's structure and ground state.", "In our tests on five chlorides and bromides, the gap in r²SCAN with a U was up to 1.5 eV too narrow.", "r²SCAN+U+rVV10 can choose the wrong magnetic order, or give one to a crystal that really has none.", "With a U, an order of the d orbitals can distort a crystal far more than it really does."], "caution": "Some of these results are doubtful; see the notes after them.", "structure": {"cell": {"a": 6.118, "b": 10.809, "c": 10.885, "alpha": 60.27, "beta": 89.55, "gamma": 89.61}, "sites": [["K", "1a", 0, 0, 0], ["K", "1a", 0.0003, 0.4899, 0.4131], ["K", "1a", 0.0091, 0.9036, 0.5065], ["K", "1a", 0.4629, 0.276, 0.2677], ["K", "1a", 0.4645, 0.7604, 0.8685], ["K", "1a", 0.4668, 0.3618, 0.7844], ["Co", "1a", 0.0423, 0.4658, 0.9747], ["Co", "1a", 0.5632, 0.7965, 0.3053], ["Co", "1a", 0.7052, 0.1316, 0.6403], ["Cl", "1a", 0.1632, 0.5552, 0.1134], ["Cl", "1a", 0.1644, 0.6063, 0.7476], ["Cl", "1a", 0.167, 0.2379, 0.0602], ["Cl", "1a", 0.2042, 0.7955, 0.3017], ["Cl", "1a", 0.4864, 0.0027, 0.5618], ["Cl", "1a", 0.4872, 0.052, 0.854], ["Cl", "1a", 0.4866, 0.3415, 0.5109], ["Cl", "1a", 0.6734, 0.4649, 0.9752], ["Cl", "1a", 0.6759, 0.7108, 0.1731], ["Cl", "1a", 0.682, 0.6684, 0.5213], ["Cl", "1a", 0.6847, 0.011, 0.2309], ["Cl", "1a", 0.9244, 0.2088, 0.4285], ["Cl", "1a", 0.9249, 0.2622, 0.7167], ["Cl", "1a", 0.9258, 0.9247, 0.7699]], "relaxed_in": "r²SCAN+U+rVV10 (U = 2.3 eV on Co)", "starting_structure": "a calculated one from the Alexandria database"}, "values": {"electron_mass_mₑ": 45, "electron_masses_by_direction_mₑ": {"along a": 16, "at 2° from [011]": "over 50", "at 2° from [01−1]": "over 50"}, "electron_density_of_states_mass_mₑ": 8.0, "effective_density_of_conduction_states_at_300_K_per_cm3": 5.7e+20, "conduction_bottom_at": "zone-boundary point k = (0.5, 0.5, 0.5)", "distance_to_the_next_conduction_band_of_its_spin_eV": 0.35, "distance_to_the_conduction_bottom_of_the_other_spin_eV": 3.27, "hole_mass_mₑ": 14, "hole_masses_by_direction_mₑ": {"along a": 4.8, "at 10° from b": "over 50", "at 10° from the normal to the ab plane": "over 50"}, "hole_density_of_states_mass_mₑ": 9.3, "effective_density_of_valence_states_at_300_K_per_cm3": 7.2e+20, "valence_top_at": "Γ", "distance_to_the_next_valence_band_of_its_spin_eV": 0.0, "distance_to_the_valence_top_of_the_other_spin_eV": 0.28}, "ground_state": {"method": "r²SCAN+U+rVV10", "program": "dft", "energy_above_hull_meV_per_atom": 45, "magnetic_order": "ferrimagnetic", "kind_of_order_is_decided_in_this_method": false}, "notes_on_the_results": {"notes": ["Electrons, whose edge lies at the zone-boundary point k = (0.5, 0.5, 0.5): 15.9 mₑ along a, 300 at 2° from [011] and 840 at 2° from [01−1], with a harmonic mean of 44.6. Their density-of-states mass, that of one band with both spins which would hold as many carriers as all their valleys do, is 7.99 mₑ. At the edge's own wavevector, the next band of its spin lies 0.43 eV higher. Among the states within 0.1 eV of the edge, that vertical distance falls to about 0.35 eV. The other spin's edge lies about 3.27 eV higher.", "Holes, whose edge lies at Γ: 4.80 mₑ along a, 380 at 10° from b and 500 at 10° from the normal to the ab plane, with a harmonic mean of 14.1. Their density-of-states mass, that of one band with both spins which would hold as many carriers as all their valleys do, is 9.34 mₑ. At the edge's own wavevector, the next band of its spin lies 0.01 eV lower. Among the states within 0.1 eV of the edge, that vertical distance falls to zero. The other spin's edge lies about 0.28 eV lower.", "The gap of these bands, 0.47 eV, is well under HSE06's, 1.29, but HSE06 can overstate the gaps of such compounds, so either may be the nearer.", "The real crystal may be a metal, without these band edges.", "The remaining notes are on the crystal's structure and ground state.", "The crystal's relaxation began in space group P3 with 23 atoms in the primitive cell, and didn't keep that symmetry.", "The magnetic order is undecided, since the lowest states are too close to rank with confidence."], "on_the_method": {"known_error": "We have no test on magnets or on bands as narrow as its electrons' and holes', whose masses depend strongly on the functional and the U, and whose real carriers often hop as small polarons."}}, "run_times": {"this_property": ["r²SCAN+U+rVV10 single point with band energies, 4 runs (23 atoms, 72 k-points, spin-polarised): from 1.7 min (bands at 50 k-points) to 11 min (bands at 320 k-points) on 16 vCPUs (Intel Xeon), summing to 30 min.", "BoltzTraP2, band interpolation and Boltzmann transport (23 atoms, 12 bands, 98 irreducible k-points): 5 s on 4 vCPUs (AMD EPYC).", "Together these used 7.9 vCPU-hours."]}}